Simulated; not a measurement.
{"material": "amorphous B₄₉Si₄₀P₁₁ oxide", "family": "silicate glasses and oxynitrides", "design": {"base": "B", "second": "P", "second_percent": 11, "third": "Si", "third_percent": 40, "fourth": null, "fourth_percent": 0, "nitrogen": 0}, "nominal_atomic_percent": {"B": 17.44, "O": 64.41, "P": 3.91, "Si": 14.23}, "method": "One cell of this glass, which learned potentials quenched from the melt and DFT then relaxed. One cell's values scatter about the glass's. Springs kept the hot anions from pairing. So fast a quench leaves more disorder than a real glass has, and the composition may really crystallise or unmix. VASP then calculated the cells in r²SCAN+rVV10 at one k-point, without spin. A learned potential proposes how the ions follow a strain or a field, and directions in which it slides are pinned. That can leave one cell's modulus a fifth too high. The moduli are Voigt's averages, an upper bound. Neighbours are counted within 1.32 times the cation's usual distance to its three nearest anions, and their means are over the cations. The mean bond length averages each kind of bond's median. The formation energy is from the elements' crystals and molecules, with no correction. The electrons' responses are plain r²SCAN's. The spectrum is of independent electrons on a finer mesh, with the empty bands raised by HSE06's shift. Tauc's line is fitted where α is 30,000 to 200,000 per cm, and no gap is given where it ends well below the cells' lowest transitions. The index is at 633 nm, from ε∞ in a finite field, with that spectrum's dispersion.", "check_against_measurements": {"summary": "Against measurements on dense films and bulk glasses of oxides and oxynitrides, this method's mean error, and its root-mean-square error in a change, were: density 1% low and 5% (45 cases); Young's modulus 18% low and 21% (29 cases); index 1% high and 3% (34 cases); dielectric constant κ 3% low and 37% (76 cases); Tauc gap 13% low and 23% (31 cases, and 1 with no value). Over amorphous materials of all sorts, they were 1% high and 2% for 50 bond lengths, and 1% high and 13% for 53 coordination numbers. No formation energy or thermal conductivity was compared.", "properties": {"density": {"bar": "met", "least_change_taken_as_resolved": "12%"}, "Young's modulus": {"bar": "missed, with an error in a change of 21% (23% among films), against a bar of 11% and 64% for predicting no change", "least_change_taken_as_resolved": "26%"}, "refractive index": {"bar": "missed, with an error in a change of 4.1% among films, against a bar of 3.5% and 19% for predicting no change", "least_change_taken_as_resolved": "7%"}, "dielectric constant κ": {"bar": "missed, with an error in a change of 37% (45% among films), against a bar of 15% and 90% for predicting no change", "least_change_taken_as_resolved": "57%"}, "Tauc gap": {"bar": "missed, with an error in a change of 23%, against a bar of 9% and 39% for predicting no change", "least_change_taken_as_resolved": "26%"}, "mean bond length": {"bar": "missed, with an error in a change of 2.7% among films, against a bar of 2% and 22% for predicting no change", "least_change_taken_as_resolved": "4%"}, "mean coordination number": {"bar": "missed, with an error in a change of 13% (15% among films), against a bar of 10% and 69% for predicting no change", "least_change_taken_as_resolved": "17%"}}}, "atoms_in_the_cell": {"B": 18, "O": 67, "P": 4, "Si": 15}, "density_g_per_cm3": 2.074, "youngs_modulus_gpa": 46.048, "mean_coordination": 3.595, "mean_bond_length_angstrom": 1.502, "formation_energy_ev_per_atom": -2.681, "bulk_modulus_gpa": 24.955, "shear_modulus_gpa": 19.308, "failures": [], "structure_from_the_learned_potential": {"cubic_cell_side_angstrom": 11.318, "positions_angstrom": {"B": [[0.29, 7.027, 7.573], [5.874, 5.561, 1.145], [7.164, 5.619, 6.592], [6.594, 4.345, 10.292], [7.973, 9.207, 9.513], [11.317, 1.46, 9.077], [4.191, 8.797, 8.409], [3.016, 7.654, 4.049], [3.465, 0.394, 5.451], [6.295, 10.593, 10.731], [10.412, 5.893, 2.571], [9.31, 0.373, 2.738], [9.535, 11.123, 9.12], [4.08, 9.369, 10.883], [8.827, 4.197, 9.092], [11.241, 4.029, 9.25], [2.675, 7.054, 7.779], [2.179, 4.721, 8.384]], "O": [[2.454, 0.129, 6.295], [9.124, 0.173, 7.846], [0.753, 0.991, 8.032], [9.07, 5.618, 2.027], [1.092, 9.343, 1.925], [10.453, 0.622, 9.722], [6.031, 6.896, 1.458], [2.868, 3.61, 8.744], [6.972, 11.158, 0.534], [6.329, 2.25, 8.056], [3.308, 3.767, 11.297], [4.761, 11.294, 5.815], [0.278, 6.398, 6.343], [8.412, 8.01, 2.019], [4.89, 10.417, 11.047], [1.032, 2.597, 3.235], [6.466, 0.345, 9.604], [4.559, 1.962, 9.765], [3.26, 8.9, 0.559], [9.965, 1.455, 3.323], [3.313, 8.699, 3.218], [7.98, 0.304, 2.843], [8.942, 7.064, 11.047], [6.637, 7.329, 3.931], [0.857, 4.88, 8.675], [10.78, 9.15, 4.11], [2.892, 5.715, 7.769], [10.045, 4.587, 9.556], [8.849, 3.199, 8.106], [6.085, 6.41, 6.286], [5.512, 0.492, 2.796], [6.828, 9.378, 10.186], [0.109, 10.266, 6.414], [8.354, 6.15, 6.986], [1.721, 7.279, 4.263], [9.138, 10.859, 5.309], [2.424, 4.458, 2.362], [3.908, 8.67, 9.698], [10.533, 6.244, 3.951], [5.546, 8.95, 5.627], [4.037, 7.016, 4.709], [0.204, 2.726, 9.511], [5.282, 4.488, 9.648], [9.393, 8.459, 6.242], [10.04, 10.693, 2.124], [1.208, 4.726, 4.504], [10.734, 7.039, 1.672], [10.457, 7.256, 8.24], [3.858, 2.336, 2.082], [4.932, 9.884, 7.902], [3.103, 11.076, 2.042], [0.251, 1.503, 5.536], [1.455, 7.597, 8.013], [6.933, 10.686, 6.72], [7.658, 4.756, 9.44], [4.875, 4.874, 1.841], [3.738, 7.892, 7.512], [11.274, 4.665, 2.29], [6.322, 9.423, 2.437], [7.017, 4.262, 6.447], [6.82, 2.747, 10.489], [0.805, 11.305, 3.549], [7.919, 1.771, 6.113], [7.997, 8.282, 8.492], [6.634, 4.952, 0.244], [9.069, 10.035, 9.738], [3.373, 1.064, 4.292]], "P": [[6.099, 1.803, 9.543], [1.118, 4.125, 3.081], [9.241, 6.947, 1.149], [5.525, 10.171, 6.519]], "Si": [[6.843, 7.9, 2.416], [6.704, 10.967, 2.087], [3.977, 0.893, 2.769], [0.007, 10.043, 2.863], [3.709, 3.829, 1.535], [7.55, 2.941, 7.185], [9.028, 7.525, 7.532], [0.861, 0.383, 6.565], [0.571, 6.262, 4.786], [5.565, 7.36, 5.112], [0.139, 1.398, 3.925], [10.204, 9.636, 5.532], [8.304, 0.258, 6.483], [4.022, 3.53, 9.862], [2.707, 9.511, 1.933]]}}, "structure_relaxed_by_dft": {"cubic_cell_side_angstrom": 11.32, "positions_angstrom": {"B": [[0.287, 7.008, 7.576], [5.877, 5.557, 1.148], [7.161, 5.618, 6.592], [6.607, 4.351, 10.303], [7.973, 9.198, 9.524], [0.002, 1.471, 9.094], [4.196, 8.802, 8.403], [3.017, 7.665, 4.052], [3.462, 0.396, 5.457], [6.296, 10.597, 10.736], [10.408, 5.895, 2.56], [9.3, 0.374, 2.757], [9.526, 11.136, 9.127], [4.077, 9.375, 10.878], [8.835, 4.205, 9.081], [11.259, 4.035, 9.245], [2.682, 7.055, 7.759], [2.199, 4.722, 8.367]], "O": [[2.456, 0.135, 6.309], [9.112, 0.191, 7.851], [0.754, 0.995, 8.049], [9.063, 5.625, 2.01], [1.087, 9.351, 1.93], [10.439, 0.641, 9.727], [6.023, 6.892, 1.474], [2.886, 3.609, 8.733], [6.97, 11.161, 0.545], [6.356, 2.239, 8.063], [3.291, 3.746, 11.291], [4.756, 11.279, 5.813], [0.271, 6.389, 6.338], [8.408, 8.011, 2.01], [4.887, 10.426, 11.044], [1.014, 2.603, 3.238], [6.482, 0.346, 9.612], [4.581, 1.959, 9.764], [3.267, 8.906, 0.565], [9.958, 1.456, 3.343], [3.306, 8.713, 3.222], [7.97, 0.289, 2.87], [8.935, 7.074, 11.046], [6.651, 7.334, 3.937], [0.87, 4.88, 8.649], [10.789, 9.142, 4.12], [2.92, 5.716, 7.751], [10.055, 4.588, 9.546], [8.862, 3.217, 8.08], [6.085, 6.417, 6.29], [5.5, 0.487, 2.801], [6.824, 9.378, 10.194], [0.117, 10.272, 6.421], [8.355, 6.145, 6.982], [1.725, 7.282, 4.276], [9.153, 10.86, 5.313], [2.407, 4.447, 2.346], [3.903, 8.675, 9.693], [10.537, 6.249, 3.939], [5.554, 8.951, 5.633], [4.046, 7.028, 4.703], [0.228, 2.738, 9.532], [5.284, 4.484, 9.672], [9.404, 8.462, 6.262], [10.036, 10.695, 2.14], [1.209, 4.731, 4.49], [10.73, 7.047, 1.649], [10.454, 7.228, 8.246], [3.852, 2.336, 2.085], [4.958, 9.88, 7.901], [3.087, 11.087, 2.041], [0.253, 1.515, 5.553], [1.457, 7.581, 8.005], [6.938, 10.69, 6.706], [7.659, 4.751, 9.432], [4.866, 4.863, 1.822], [3.732, 7.914, 7.493], [11.273, 4.668, 2.285], [6.311, 9.423, 2.439], [7.0, 4.261, 6.448], [6.839, 2.741, 10.495], [0.795, 11.307, 3.571], [7.919, 1.772, 6.092], [7.995, 8.27, 8.502], [6.656, 4.958, 0.253], [9.066, 10.034, 9.73], [3.365, 1.063, 4.296]], "P": [[6.12, 1.801, 9.548], [1.11, 4.123, 3.075], [9.239, 6.955, 1.142], [5.535, 10.175, 6.516]], "Si": [[6.839, 7.904, 2.419], [6.698, 10.969, 2.098], [3.967, 0.894, 2.775], [0.003, 10.044, 2.873], [3.695, 3.821, 1.527], [7.557, 2.94, 7.168], [9.027, 7.515, 7.541], [0.865, 0.39, 6.582], [0.569, 6.267, 4.785], [5.572, 7.365, 5.115], [0.131, 1.403, 3.942], [10.214, 9.634, 5.544], [8.31, 0.261, 6.479], [4.024, 3.521, 9.862], [2.702, 9.519, 1.932]]}}, "run_times": ["melt and quench on the learned potential PET-MAD-S 1.6 (with VASP's single points, to correct its pressure), 6 runs (101 to 104 atoms): 6,921 to 10,948 s each on 4 vCPUs (AMD EPYC).", "r²SCAN+rVV10 relaxation in VASP, 6 runs (101 to 104 atoms): 404 to 704 s each on 16 vCPUs (AMD EPYC).", "r²SCAN response to a field in VASP, 4 runs (101 to 104 atoms): 1,361 to 1,785 s each on 16 vCPUs (AMD EPYC, Intel Xeon).", "r²SCAN+rVV10 force constants in VASP, 4 runs (101 to 104 atoms): 490 to 831 s each on 16 vCPUs (AMD EPYC, Intel Xeon).", "r²SCAN+rVV10 elastic constants in VASP, 5 runs (101 to 104 atoms): 753 to 1,568 s each on 16 vCPUs (AMD EPYC).", "HSE06 levels in VASP, 4 runs (101 to 104 atoms): 156 to 201 s each on 16 vCPUs (AMD EPYC).", "r²SCAN optical spectrum in VASP, 4 runs (101 to 104 atoms): 539 to 689 s each on 16 vCPUs (AMD EPYC).", "r²SCAN response to a field in VASP (again, by damped steps, as the Born charges had missed their sum rule), 3 runs (101 to 104 atoms): 947 to 2,045 s each on 16 vCPUs (AMD EPYC, Intel Xeon).", "r²SCAN+rVV10 elastic constants in VASP, with no result: 1,123 s on 16 vCPUs (AMD EPYC)."]}